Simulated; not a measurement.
{"formula": "RbBr", "space_group": "Fm-3m", "property": "a first look at the phonon spectrum and its stability", "method": {"name": "harmonic phonons in a learned potential, starting from the crystal as relaxed in r²SCAN+rVV10", "program": "the learned potential PET-OMat", "settings": {"potential": "PET-OMat"}, "run_in": "PET-OMat", "by_quantity": ["standard entropy: PET-OMat, harmonic, on a structure that the potential relaxed and DFT didn't, at 298 K", "heat capacity: PET-OMat, harmonic, at constant volume, on a structure that the potential relaxed and DFT didn't, at 298 K", "highest phonon at Γ without LO–TO splitting: PET-OMat, harmonic, on a structure that the potential relaxed and DFT didn't"], "in_general": "The potential, and not DFT, relaxes the crystal. Force constants come from moving each atom in a supercell. A potential has no electric fields or spins, so the LO–TO splitting is missing. In PET-MAD, 14 of 217 non-magnetic crystals known at room temperature have imaginary modes, and nine in ten of the stable ones' entropies lie within 8% of measured ones (CRC Handbook; Robie and Hemingway, 1995). The potential gives the forces, and no DFT is run. Our own scripts relax the crystal, and find the force constants and frequencies at the calculated wavevectors. phonopy interpolates, and the scripts sum over its modes."}, "notes": ["Dispersion: every mode's frequency in cm⁻¹ along three lines from Γ, in the reciprocal axes of the conventional cell, up to the wave that doubles the primitive cell. A point with * is interpolated."], "structure": {"cell": {"a": 6.847}, "sites": [["Rb", "4a", 0, 0, 0], ["Br", "4b", 0.5, 0.5, 0.5]], "relaxed_in": "r²SCAN+rVV10", "starting_structure": "a measured one from the Crystallography Open Database"}, "values": {"has_no_imaginary_phonon_by_a_learned_potential": true, "lowest_optical_phonon_at_Γ_(negative_if_imaginary)_by_a_learned_potential_in_cm⁻¹": 76, "highest_phonon_at_Γ_without_the_LO_shift_by_a_learned_potential_in_cm⁻¹": 76, "lowest_phonon_among_the_waves_that_double_the_cell_(negative_if_imaginary)_by_a_learned_potential_in_cm⁻¹": 33, "most_imaginary_phonon_(negative_or_0_if_there_is_none)_by_a_learned_potential_in_cm⁻¹": 0, "top_of_the_phonon_spectrum_by_a_learned_potential_in_cm⁻¹": 109, "mean_phonon_frequency_by_a_learned_potential_in_cm⁻¹": 63, "ratio_of_the_lowest_phonon_gap's_upper_edge_to_its_lower_(1_if_there_is_no_gap)_by_a_learned_potential": 1, "zero-point_energy_by_a_learned_potential_in_meV_per_atom": 11.7, "vibrational_entropy_at_298_K_by_a_learned_potential_in_J/(K·mol_of_atoms)": 56.1, "harmonic_heat_capacity_at_298_K_by_a_learned_potential_in_J/(K·mol_of_atoms)": 24.7}, "notes_on_the_results": {"notes": ["Harmonic phonons in the learned potential PET-OMat, which learned PBE, from moving each atom in a supercell at least 24 Å across. The potential itself relaxed the crystal, to 43.24 Å³ per atom, and every value here is for that structure, which DFT didn't relax. The potential has no electric fields, so a polar insulator's LO–TO splitting is missing, and the top of its spectrum may be too low.", "Stability: no mode is imaginary at the wavevectors that were calculated, and the interpolation finds none between them, though it can miss a weak instability to a uniform strain.", "At Γ the optical modes are at 76 (×3) cm⁻¹. The whole spectrum's top is 109 cm⁻¹.", "On the zone's boundary, where a wave doubles the cell, the lowest mode at each point is 33 cm⁻¹ at X and 55 cm⁻¹ at L. The softest has 54% of its kinetic energy on Rb and 46% on Br, and moves the atoms mostly across the wavevector.", "The spectrum has no gap wider than 6 cm⁻¹.", "The mean frequency is 63 cm⁻¹. By element it is 61 for Rb and 65 for Br. At 298 K the root-mean-square displacement along one axis is 0.189 Å for Rb and 0.184 Å for Br.", "The zero-point energy is 11.7 meV per atom, and the vibrational free energy, with it, is −96 meV per atom at 298 K, −302 at 600 K and −635 at 1000 K. At 298 K the entropy is 56.1 and the heat capacity at constant volume 24.7 J/(K·mol of atoms), which is 99% of 3R. These leave out anharmonicity, thermal expansion and any part of the electrons or spins.", "Along (ζ, 0, 0), ζ = 0: 0 (×3), 76 (×3); ζ = 1/4*: 16 (×2), 32, 77 (×2), 95; ζ = 1/2: 24 (×2), 59, 77 (×2), 92; ζ = 3/4*: 30 (×2), 69, 78, 78 (×2); ζ = 1: 33 (×2), 59, 78 (×2), 81.", "Along (ζ, ζ, 0), ζ = 0: as above; ζ = 1/4: 19, 30, 39, 72, 76, 107; ζ = 1/2: 38, 54, 61, 68, 78, 88; ζ = 3/4: 42, 53, 55, 73, 80, 80; ζ = 1: 33 (×2), 59, 78 (×2), 81.", "Along (ζ, ζ, ζ), ζ = 0: as above; ζ = 1/8*: 18 (×2), 23, 75 (×2), 96; ζ = 1/4*: 33 (×2), 44, 72 (×2), 109; ζ = 3/8*: 46 (×2), 66 (×2), 68, 97; ζ = 1/2: 55 (×2), 60 (×2), 84, 85."]}, "run_times": {"this_calculation": ["The learned potential PET-OMat, relaxation, and finite-displacement phonons in a supercell (256 atoms, 12 displacements): 18 s on 4 vCPUs (AMD EPYC).", "phonopy, phonon spectrum and thermal properties from given force constants (2 atoms): 2 s on 4 vCPUs (AMD EPYC).", "phonopy, phonon dispersion from given force constants (2 atoms): 2 s on 4 vCPUs (AMD EPYC).", "Together these used 88 vCPU-seconds."]}}